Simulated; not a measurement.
{"formula": "BaMgSnTe3", "space_group": "P2_1/m", "property": "band gap under pressure", "method": {"name": "r²SCAN+rVV10, from cells of slightly less and more volume with the shape and atoms relaxed, at 0 K", "program": "dft", "known_error": "In our tests of r²SCAN on nine mostly stiff crystals without moments, the gap's dE/d ln V was on average 1.0 eV from the measured one and its dE/dP 7 meV per GPa, though a soft crystal's error per GPa can be many times that."}, "notes": ["The slopes leave out spin–orbit coupling, which can change them.", "The remaining notes are on the crystal's structure and ground state.", "The gap in r²SCAN+rVV10 is typically 20 to 30% too narrow, by our tests."], "values": {"gap_slope_with_pressure_meV_per_GPa": -167, "gap_slope_with_log_volume_eV": 2.97, "least_direct_gap_slope_with_log_volume_eV": 2.46, "hydrostatic_bulk_modulus_GPa": 17.7}, "structure": {"cell": {"a": 9.555, "b": 4.581, "c": 10.359, "beta": 103.34}, "sites": [["Ba", "2e", 0.1855, 0.25, 0.2197], ["Mg", "2e", 0.0991, 0.25, 0.6083], ["Sn", "2e", 0.6568, 0.25, 0.1266], ["Te", "2e", 0.1034, 0.25, 0.8738], ["Te", "2e", 0.5611, 0.25, 0.8348], ["Te", "2e", 0.7939, 0.25, 0.4957]], "relaxed_in": "r²SCAN+rVV10", "starting_structure": "a calculated one from the Alexandria database"}, "ground_state": {"method": "r²SCAN+rVV10", "program": "dft", "energy_above_hull_meV_per_atom": 62, "band_gap_eV": 1.75, "band_gap_with_spin_orbit_eV": 1.69, "magnetic_order": "none"}, "notes_on_the_results": {"notes": ["With 2% less and more volume (steps of 0.02 in ln V), and the shape and atoms relaxed, the pressure changes by +0.38 and −0.33 GPa, which is a bulk modulus of 17.7 GPa. Each 1% of volume changes a by 0.46%, b by 0.10% and c by 0.28%, and the angles too.", "The r²SCAN+rVV10 gap changes by −58 meV when squeezed and by +60 meV when stretched, so dE/d ln V is 2.97 eV and dE/dP is −167.5 meV per GPa.", "The least direct gap changes by −49 meV when squeezed and by +49 meV when stretched, so its dE/d ln V is 2.46 eV and its dE/dP is −138.7 meV per GPa."]}, "run_times": {"this_property": ["r²SCAN+rVV10 relaxation in a fixed cell, 7 runs (12 atoms, 80 k-points): from 16 s (3 steps) to 28 s (5 steps) on 16 vCPUs (AMD EPYC), summing to 2.6 min.", "r²SCAN+rVV10 single point with band energies, 3 runs (12 atoms): from 9 s to 11 s (both of those: 24 k-points, bands at 34 k-points) on 16 vCPUs (AMD EPYC), summing to 31 s.", "Together these used 50 vCPU-minutes."]}}